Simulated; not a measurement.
{"formula": "CaAuIn4", "space_group": "Cmcm", "property": "relaxed structure and formation energy", "method": {"name": "r²SCAN", "program": "our DFT code", "known_error": "On alloys and other crystals with few anions or none in our tests, it missed measured formation enthalpies by 0.05 eV per atom and volumes by 1.5% on average. Its competing phases and elements may have used any of our builds. Put on one zero, their energies agreed within 0.13 meV per atom in nine of ten, but about one magnetic run in fifty ended in another state."}, "notes": ["A learned potential took the relaxation's first steps, and DFT finished it. No distortion of lower symmetry was looked for, except any that an order of spins or orbitals brings, so the crystal may be unstable against one.", "The values with spin–orbit coupling rest on a further run, with no atom moved. All the others leave it out. In our tests on six compounds, our DFT code and VASP differed by 0.01 eV per atom on average in the coupling's effect on the formation energy.", "The hull is built from a list of measured and predicted phases of these elements, in the same method. Most of those were relaxed by a learned potential and then loosely by DFT, which in a few left the potential's cell as it was.", "In our tests the cohesive energies of 22 transition metals missed by 0.4 eV per atom on average, and a compound carries its elements' errors in proportion.", "The states at the Fermi level are averaged over about 0.1 eV.", "A label such as In1 counts that element's sites, in the structure's order.", "The formation energy is relative to fcc Ca, fcc Au and tetragonal In."], "caution": "Some of these results are doubtful; see the notes after them.", "values": {"formation_energy_eV_per_atom": -0.434, "energy_above_hull_meV_per_atom": 19, "cohesive_energy_eV_per_atom": 2.95, "band_gap_eV": 0.0, "states_at_fermi_level_per_eV_per_atom": 0.26, "unenhanced_sommerfeld_coefficient_mJ_per_K2_per_mol_of_atoms": 0.61, "density_g_per_cm3": 7.85, "volume_Å3_per_atom": 24.55, "magnetic_order": "none", "formation_energy_with_spin_orbit_eV_per_atom": -0.444, "band_gap_with_spin_orbit_eV": 0.0, "states_at_fermi_level_with_spin_orbit_per_eV_per_atom": 0.26, "dimensions_of_bonding": 3, "is_polar": false, "nearest_neighbours_Å": {"Au–In": 2.8, "In–In": 3.02, "Ca–In": 3.18}, "neighbours": {"Ca": "11 In at 3.18 to 3.68 Å and 2 Au at 3.31 Å", "Au": "7 In (2 at 2.80, 1 at 2.81 and 4 at 2.87 Å) and 2 Ca at 3.31 Å", "In1": "6 In (2 at 3.02 and 4 at 3.15 Å) and 4 Ca at 3.68 Å", "In2": "1 Au at 2.81 Å, 8 In (4 at 3.15 and 4 at 3.39 Å) and 1 Ca at 3.18 Å", "In3": "3 Au (1 at 2.80 and 2 at 2.87 Å), 6 In (1 at 3.02, 1 at 3.10 and 4 at 3.39 Å) and 3 Ca (2 at 3.35 and 1 at 3.59 Å)"}, "lowest_mixture_of_other_formulas": [{"formula": "AuIn2", "space_group": "Fm-3m", "share_of_atoms": 0.5, "formation_energy_eV_per_atom": -0.312, "structure_is_from": "the Materials Project"}, {"formula": "CaIn2", "space_group": "P6_3/mmc", "share_of_atoms": 0.5, "formation_energy_eV_per_atom": -0.594, "structure_is_from": "the Materials Project"}], "energy_above_that_mixture_meV_per_atom": 19}, "structure": {"cell": {"a": 4.537, "b": 16.794, "c": 7.732}, "sites": [["Ca", "4c", 0, 0.371, 0.25], ["Au", "4c", 0, 0.7275, 0.25], ["In", "4a", 0, 0, 0], ["In", "4c", 0, 0.5601, 0.25], ["In", "8f", 0, 0.1785, 0.0493]], "relaxed_in": "r²SCAN", "before_relaxation": {"source": "a guess, made by putting other elements into a known structure and scaling its cell", "space_group": "Cmcm", "cell": {"a": 4.626, "b": 17.1, "c": 7.595}, "sites": [["Ca", "4c", 0, 0.3724, 0.25], ["Au", "4c", 0, 0.7267, 0.25], ["In", "4a", 0, 0, 0], ["In", "4c", 0, 0.5606, 0.25], ["In", "8f", 0, 0.1771, 0.0495]]}}, "notes_on_the_results": {"notes": ["Another structure of this formula, one from Alexandria in space group P2_1/m, lies 1 meV per atom above the crystal, which counts as a tie, and has nearly the same volume.", "No moments survive from a start with parallel spins."]}, "run_times": {"relaxation_and_ground_state": ["The learned potential PET-MAD, first guess at the structure, which DFT may not use (12 atoms): 14 s on 4 vCPUs (AMD EPYC).", "Our DFT code, r²SCAN single point, 2 runs (12 atoms): 13 s (144 k-points, light settings) and 15 s (45 k-points, spin-polarised) on 4 vCPUs (Intel Xeon).", "Our DFT code, r²SCAN single point, 2 runs (12 atoms): 6 s (144 k-points, spin-polarised, light settings) and 7 s (360 k-points) on 16 vCPUs (AMD EPYC).", "Our DFT code, r²SCAN relaxation, 2 runs (12 atoms): 21 s (360 k-points, 4 steps) and 30 s (160 k-points, 5 steps) on 16 vCPUs (Intel Xeon).", "Our DFT code, r²SCAN single point with band energies (12 atoms, 160 k-points, bands at 152 k-points): 18 s on 16 vCPUs (Intel Xeon).", "Our DFT code, r²SCAN single point with density of states (12 atoms, 80 k-points, 640-point k-mesh for the density of states): 24 s on 16 vCPUs (Intel Xeon).", "Our DFT code, r²SCAN+SOC single point with density of states (12 atoms, 80 k-points, 640-point k-mesh for the density of states): 31 s on 16 vCPUs (AMD EPYC).", "Together these used 39 vCPU-minutes."]}}